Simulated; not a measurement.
{"formula": "Bi2MnS4", "space_group": "C2/m", "property": "electronic permittivity and Born charges", "method": {"name": "HSE06 perturbation theory, with the ions held, on the structure from r²SCAN, in its magnetic order and averaged over that order's domains", "program": "dft", "known_error": "In our tests of HSE06 on 15 magnetic insulators, beside four in which it gave no value or didn't finish, the electronic permittivity was typically 6% from the measured one, and no crystal's mean error was much over 10%, except in two compounds of Eu, whose values were 20 and 51% too high."}, "notes": ["The indices and the reflectance, at normal incidence, hold well below the gap and above the vibrations, and the polarisability is by Clausius and Mossotti's relation. A single permittivity is a mean over directions, and the single index and the reflectance follow from the mean electronic permittivity. The principal indices are listed lowest first, and the birefringence is their spread.", "Tensors have x along a and y in the plane of a and b, and a Born tensor is that of the atom at its site's listed position, with a row for each direction of the field. An element's sites are numbered in the structure's order.", "The structure's stability wasn't tested in HSE06.", "The values leave out spin–orbit coupling.", "The remaining notes are on the crystal's structure and ground state.", "Without spin–orbit coupling, the gap in r²SCAN of a compound of Pb, Bi or Po can be far wider than the real one, as it is in PbTe and Bi₂Te₃.", "With spin–orbit coupling a gap in r²SCAN is usually too narrow, so it needn't be nearer the real one than the gap without.", "r²SCAN can choose the wrong magnetic order, or give one to a crystal that really has none."], "caution": "Some of these results are doubtful; see the notes after them.", "values": {"electronic_permittivity": 9.26, "refractive_index": 3.04, "principal_refractive_indices": [2.893, 2.964, 3.261], "birefringence": 0.368, "reflectance_below_the_gap": 0.255, "electronic_polarisability_Å3_per_formula_unit": 29.4, "electronic_permittivity_tensor": [[8.76, 0, 0.09], [0, 10.6, 0], [0.09, 0, 8.39]], "born_charges_e": [{"site": "Bi1", "mean": 4.74, "tensor": [[3.88, 0, 0.59], [0, 5.75, 0], [-0.22, 0, 4.58]]}, {"site": "Bi2", "mean": 4.6, "tensor": [[3.74, 0, -0.16], [0, 6.12, 0], [0.59, 0, 3.93]]}, {"site": "Mn1", "mean": 2.79, "tensor": [[3.69, 0, -0.73], [0, 2.92, 0], [-0.68, 0, 1.74]]}, {"site": "Mn2", "mean": 2.82, "tensor": [[3.8, 0, 0.56], [0, 3.01, 0], [0.56, 0, 1.66]]}, {"site": "S1", "mean": -3.0, "tensor": [[-2.79, 0, -0.66], [0, -3.64, 0], [-1.19, 0, -2.56]]}, {"site": "S2", "mean": -3.03, "tensor": [[-2.57, 0, 0.55], [0, -4.36, 0], [0.96, 0, -2.16]]}, {"site": "S3", "mean": -2.93, "tensor": [[-2.89, 0, -0.29], [0, -3.32, 0], [-0.32, 0, -2.59]]}, {"site": "S4", "mean": -3.18, "tensor": [[-3.12, 0, 0.07], [0, -3.53, 0], [0.23, 0, -2.9]]}]}, "structure": {"cell": {"a": 12.699, "b": 3.924, "c": 14.888, "beta": 115.04}, "sites": [["Bi", "4i", 0.2189, 0, 0.3694], ["Bi", "4i", 0.3507, 0, 0.1378], ["Mn", "2a", 0, 0, 0], ["Mn", "2c", 0, 0, 0.5], ["S", "4i", 0.0096, 0, 0.1699], ["S", "4i", 0.165, 0, 0.6754], ["S", "4i", 0.3436, 0, 0.9595], ["S", "4i", 0.3954, 0, 0.5493]], "relaxed_in": "r²SCAN", "starting_structure": "a calculated one from the Open Quantum Materials Database"}, "ground_state": {"method": "r²SCAN", "program": "dft", "energy_above_hull_meV_per_atom": 4, "magnetic_order": "antiferromagnetic"}, "notes_on_the_results": {"notes": ["Those differ slightly, which adds to the error of any difference between the runs, and can by itself fail a check.", "The field's first k-mesh was too coarse, so HSE06's response is from a finer one.", "Where the gap without exact exchange is narrow or closed, as it is here, HSE06's electronic permittivity can be far off. In our test on PbS, as HSE06 relaxed it, it was 24% too low.", "The remaining notes are on the crystal's structure and ground state.", "In its magnetic order, a distortion shifts atoms by up to 0.01 Å, which is averaged out in the structure that is given.", "The ground state's band edges weren't searched for again with spin–orbit coupling, so its gap with that may be too wide."]}, "run_times": {"this_property": ["HSE06 single point (28 atoms, 8 k-points, spin-polarised): 51 s on 16 vCPUs (AMD EPYC).", "HSE06 DFPT permittivity and Born charges with their ground state (28 atoms, 8 k-points, spin-polarised): 53 min on 32 vCPUs (AMD EPYC).", "PBEsol+U single point, 2 runs (28 atoms, spin-polarised): 9 s (18 k-points) and 32 s (72 k-points) on 16 vCPUs (AMD EPYC).", "PBEsol+U single point with band energies, 3 runs (28 atoms, 72 k-points, spin-polarised): from 48 s (bands at 30 k-points) to 85 s (bands at 89 k-points) on 16 vCPUs (AMD EPYC), summing to 3.5 min.", "PBEsol+U DFPT permittivity and Born charges with their ground state (28 atoms, 8 k-points, spin-polarised): 3.4 min on 16 vCPUs (AMD EPYC).", "PBEsol+U DFPT permittivity and Born charges with their ground state (28 atoms, 40 k-points, further k-points of its own for the field's response, spin-polarised): 12 min on 16 vCPUs (AMD EPYC).", "HSE06 DFPT permittivity and Born charges with their ground state (28 atoms, 30 k-points, further k-points of its own for the field's response, spin-polarised): 63 min on 32 vCPUs (AMD EPYC).", "Together these used 68 vCPU-hours."]}}